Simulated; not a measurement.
{"formula": "BaFeRhAs2", "space_group": "I-4m2", "property": "magnetic ordering temperature, exchange couplings and magnons", "method": {"name": "r²SCAN linear response, with a classical Monte Carlo", "program": "The DFT code and UppASD 6.0.2"}, "notes": ["The spins are turned slightly, with all the electrons free to relax, and the energy is mapped on E = −Σ J e·e over pairs of unit vectors, so a positive J favours parallel spins.", "The Curie–Weiss temperature is much rougher than an ordering temperature, and can have the wrong sign where couplings compete.", "A coupling's neighbours are the number of such pairs that an atom of its first site has, on average.", "The remaining notes are on the crystal's structure and ground state.", "r²SCAN puts the magnetic metals Cr, Fe and Co too low in energy beside many of their compounds, so one that has been made can seem unstable, most of all where that element is among its competing phases.", "r²SCAN can give a metal moments that are too large, or that the real one lacks, and can choose the wrong order."], "caution": "Some of these results are doubtful; see the notes after them.", "values": {"neel_temperature_K": 266, "mean_field_temperature_K": 519, "curie_weiss_temperature_K": -742, "model_keeps_the_order": true, "magnon_bandwidth_meV": 123, "fastest_magnon_speed_km_per_s": 62, "mean_spins_with_what_they_induce_μB": {"Fe": 2.68}, "chief_couplings": [{"pair": "Fe–Fe", "distance_Å": 4.11, "neighbours": 4, "spins": "opposed", "J_meV": -36.3}, {"pair": "Fe–Fe", "distance_Å": 5.82, "neighbours": 2, "spins": "parallel", "J_meV": -11.6}, {"pair": "Fe–Fe", "distance_Å": 5.82, "neighbours": 2, "spins": "parallel", "J_meV": -5.7}, {"pair": "Fe–Fe", "distance_Å": 6.97, "neighbours": 4, "spins": "parallel", "J_meV": -3.2}, {"pair": "Fe–Fe", "distance_Å": 6.97, "neighbours": 4, "spins": "opposed", "J_meV": -0.2}, {"pair": "Fe–Fe", "distance_Å": 8.23, "neighbours": 4, "spins": "parallel", "J_meV": 3.2}, {"pair": "Fe–Fe", "distance_Å": 9.08, "neighbours": 8, "spins": "opposed", "J_meV": -0.9}, {"pair": "Fe–Fe", "distance_Å": 9.08, "neighbours": 8, "spins": "parallel", "J_meV": -0.4}, {"pair": "Fe–Fe", "distance_Å": 9.2, "neighbours": 4, "spins": "opposed", "J_meV": -3.1}, {"pair": "Fe–Fe", "distance_Å": 9.2, "neighbours": 4, "spins": "opposed", "J_meV": -0.5}]}, "structure": {"cell": {"a": 4.113, "c": 12.673}, "sites": [["Ba", "2a", 0, 0, 0], ["Fe", "2c", 0, 0.5, 0.25], ["Rh", "2d", 0, 0.5, 0.75], ["As", "4e", 0, 0, 0.3526]], "relaxed_in": "r²SCAN", "starting_structure": "a calculated one, made by putting other elements into a structure from the Materials Project or the Crystallography Open Database and relaxing it with the learned potential PET-OMat"}, "ground_state": {"method": "r²SCAN", "program": "dft", "energy_above_hull_meV_per_atom": 39, "magnetic_order": "antiferromagnetic"}, "notes_on_the_results": {"notes": ["In this calculation it is a metal.", "All of one atom's couplings add up to: Fe +135 meV. In such a sum each counts as positive where it favours this order. The model fades them out between 12 and 24 Å, and each sum is of the faded ones, though the chief couplings are given whole. In the model, parallel spins lie 163 meV per spin above this order, with the structure held.", "In the model this order is stable against every small turn, so no spiral, canting or other order lies lower.", "In one direction its order has next to no stiffness, since its layers or chains are hardly coupled or since couplings cancel, and a lone layer or chain of such spins never quite orders. So the Monte Carlo's figure is only an estimate: the temperature at which the order spreads across the finite sample that was simulated, or across one of its layers. Whether and where the real crystal orders would depend on its anisotropy and on quantum fluctuations, which are left out. Couplings that oppose this order cancel 33% of those that favour it. The Monte Carlo's figure is sensitive to errors in that share.", "The magnons are from linear spin-wave theory without anisotropy. The long waves' speed in the slowest direction couldn't be settled. The higher magnons would be broadened by the electrons' spin flips.", "The response is on a k-mesh of 576 points, with a smearing of 0.1 eV.", "A metal's distant couplings converge slowly. In our test on 142 metals of up to 16 atoms, by the force theorem, a k-mesh 1.5 times as fine, with the couplings faded out by 36 Å, changed the mean-field temperature by a median 1%. It changed those stiffnesses and magnon speeds that we would give as values by a median 3%, and one in ten by over 14%, and it reversed the order's stability against small turns in 9 of the metals.", "The remaining notes are on the crystal's structure and ground state.", "In its magnetic order, a distortion strains the crystal by up to 0.7%, which is averaged out in the structure that is given."]}, "run_times": {"this_property": ["r²SCAN single point (10 atoms, 96 k-points, spin-polarised, light settings): 14 s on 4 vCPUs (AMD EPYC).", "r²SCAN single point with exchange couplings (10 atoms, 576 k-points, spin-polarised): 5.8 min on 16 vCPUs (Intel Xeon).", "UppASD, classical Heisenberg Monte Carlo temperature scan with the model's ground state and spin waves (2 spins and 522 couplings per cell, supercells of some thousands of spins): 4.3 min on 2 vCPUs (AMD EPYC).", "Together these used 1.7 vCPU-hours."]}}